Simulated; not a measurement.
{"formula": "C7H3Cl2NO4", "space_group": "P-1", "property": "spin–orbit splittings at the band edges", "method": {"name": "r²SCAN with spin–orbit coupling", "program": "dft", "known_error": "In our tests on 11 semiconductors with no atom heavier than tellurium, r²SCAN's split-off energies were typically 5% under the measured ones (in Carrier and Wei, arXiv:cond-mat/0403409), while its gaps are usually too narrow, and its spin splittings have had only one test against measurement (Sakano et al., arXiv:1205.3005)."}, "notes": ["The bands, and so the gap, were made self-consistent with spin–orbit coupling, with no atom moved.", "The crystal has an inversion, which with time reversal keeps every level twofold, so no band's spins are split.", "Coordinates of k are in the reciprocal axes of the conventional cell.", "The remaining notes are on the crystal's structure and ground state.", "In a crystal of molecules, the gap in r²SCAN+rVV10 was typically 35 to 45% narrower than by G₀W₀ in our tests."], "values": {"r²SCAN_gap_without_the_coupling_eV": 2.48, "r²SCAN_gap_with_the_coupling_eV": 2.48, "valence_top_at": "near k = (0.5, −0.25, 0.38)", "conduction_bottom_at": "zone-boundary point k = (0.5, 0, −0.5)", "valence_spin_splitting_meV": 0, "valence_spin_splitting_coefficient_α_eV_Å": 0, "conduction_spin_splitting_meV": 0, "conduction_spin_splitting_coefficient_α_eV_Å": 0}, "structure": {"cell": {"a": 4.53, "b": 7.388, "c": 12.889, "alpha": 95.92, "beta": 95.94, "gamma": 99.59}, "sites": [["C", "2i", 0.0297, 0.3358, 0.3829], ["C", "2i", 0.0469, 0.1925, 0.2932], ["C", "2i", 0.0687, 0.1316, 0.7815], ["C", "2i", 0.1001, 0.989, 0.7065], ["C", "2i", 0.117, 0.9088, 0.1416], ["C", "2i", 0.2249, 0.2251, 0.213], ["C", "2i", 0.2658, 0.0872, 0.1375], ["H", "2i", 0.1856, 0.2713, 0.7797], ["H", "2i", 0.2194, 0.5039, 0.5608], ["H", "2i", 0.4079, 0.1209, 0.0772], ["O", "2i", 0.2108, 0.5898, 0.6267], ["O", "2i", 0.2221, 0.364, 0.4594], ["O", "2i", 0.2983, 0.5398, 0.2599], ["O", "2i", 0.4337, 0.5647, 0.8544], ["N", "2i", 0.3744, 0.4138, 0.2056], ["Cl", "2i", 0.1669, 0.7339, 0.049], ["Cl", "2i", 0.3222, 0.0412, 0.609]], "relaxed_in": "r²SCAN+rVV10", "starting_structure": "a measured one from the Crystallography Open Database"}, "ground_state": {"method": "r²SCAN+rVV10", "program": "dft", "energy_above_hull_meV_per_atom": 394, "magnetic_order": "none"}, "notes_on_the_results": {"notes": ["Without the coupling, neither edge is a threefold level that lies clear of the other bands, so no split-off energy is given.", "The remaining notes are on the crystal's structure and ground state.", "Its volume ends 7% smaller than in the measured structure from which it began. The calculation leaves out thermal and zero-point expansion."]}, "run_times": {"this_property": ["r²SCAN single point, 2 runs (34 atoms): 8 s (24 k-points) and 23 s (112 k-points) on 16 vCPUs (AMD EPYC).", "r²SCAN single point with band energies, 3 runs (34 atoms, 24 k-points): from 7 s (bands at 30 k-points) to 13 s (bands at 97 k-points) on 16 vCPUs (AMD EPYC), summing to 31 s.", "r²SCAN+SOC single point with band energies (34 atoms, 24 k-points, with a search for the band edges over many further k-points): 27 s on 16 vCPUs (AMD EPYC).", "Together these used 24 vCPU-minutes."]}}